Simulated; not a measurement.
{"fragment": "Ta(CH3O)", "formula": "TaCH3O", "face": "Al₃Ta(110)", "about": "Part of a network of reactions for the thermal atomic layer deposition of Al3Ta on itself. The slab was cut from the crystal at rev-vdW-DF2's lattice (a = 3.846, c = 8.550 Å), and is 8.1 Å thick, with its lowest 57% of atoms held and Al outermost. In rev-vdW-DF2 it had the lowest surface energy of 23 endings of 9 low-index faces that aren't polar, each in its smallest cell, at chemical potentials midway between those of the film's equilibria with its two neighbouring solids. In rev-vdW-DF2's tests of this slab with Cl, CO and an adatom, a finer k-mesh than the energies' moved an energy of adsorption by up to 0.01 eV (0.7%), a wider cell (where the site was the same) by 0.01 eV (0.6%), and more held layers by 0.04 eV (2.3%), where the percentages are of those energies' mean size.", "method": "Plane-wave PAW DFT. rev-vdW-DF2 made the structures and vibrations, from starts that learned potentials proposed, and r²SCAN+rVV10, optB88-vdW and RPBE are single points on those structures. optB88-vdW is close kin to rev-vdW-DF2, so their agreement shows little, and RPBE has no dispersion, so it binds large fragments too weakly. A star marks what is adsorbed. Each fragment is alone in its cell on a clean face, where a film that grows is crowded and rough. Energies are electronic, with no zero-point energy unless they say so. The slab is Al66Ta18, with its lowest 48 atoms held, in a cell of 1.40 nm² by 27.5 Å, with a dipole correction. Its k-mesh is 2×2 shifted for structures and 3×3 for energies, which are extrapolated from a Gaussian smearing of 0.2 eV. Each energy had a search for lower electronic states. rev-vdW-DF2's also tested for a magnet, and the other methods have spin only where it found one. Free molecules and solids were relaxed in rev-vdW-DF2 too, in cells and meshes of their own, and each method has one cutoff for them and the slab. Atoms count as bonded within 1.22 times the sum of their covalent radii plus 0.1 Å, and hollows of different stacking aren't told apart. Wavenumbers are with the slab held still, so by the reduced mass the stretch of a bond to one of its atoms is too low, by up to about half where that atom is much the lighter.", "search": "The learned potential PET-MAD relaxed 112 starts, which were made by docking it at random sites. It then tried 64 changes to the lowest. Another learned potential relaxed 144 more starts. DFT relaxed 5 of the proposed structures.", "known_errors": ["Against 9 binding energies of H, O and small molecules on Ru, Rh and Ir, derived from measurements, the mean absolute error was 0.33 eV (29% of the mean size) in rev-vdW-DF2, 0.49 (43%) in r²SCAN+rVV10, 0.33 (29%) in optB88-vdW and 0.29 (25%) in RPBE. In rev-vdW-DF2, all of them were too strong. RPBE's error is mostly that of NH₃ and two alkanes, which it binds too weakly or not at all. In rev-vdW-DF2, 7 differences between them of over 0.2 eV (0.61 on average) were 25% off, and 100% had the right sign. So rev-vdW-DF2 missed our pass mark (0.2 eV and 25%, with differences under 50% off and 85% right in sign). Trends between faces are barely tested. No measured case had a halogen, a precursor or a large ligand, or was on Mo or a compound.", "In all 26 whole reactions that were checked against tabulated enthalpies (of metal halides, carbonyls and RuO₄), all four methods put the way from the gaseous precursor to the film too far uphill, by a mean 1.6 to 1.9 eV a molecule (47% to 57% of the mean size). Their spread doesn't show this error, and how it's shared among the steps is unknown.", "A random 75 early fragments were searched again, about three times as hard and from another seed. In rev-vdW-DF2 that found a state over 0.1 eV lower (3% of a mean formation energy) in 6 of them, by at most 0.8 eV. The larger ones among them had had about 50 to 65 starts on PET-MAD, where later ones have 112."], "formation_energy_eV": {"reaction": "Ta(solid) + CH4(g) + H2O(g) → Ta(CH3O)* + 1.5 H2(g)", "rev-vdW-DF2": 1.18, "r²SCAN+rVV10": 1.23, "optB88-vdW": 1.04, "RPBE": 1.33, "range": "0.29 eV, 24% of their mean size (0.19 eV without RPBE)", "signs": "agree"}, "in_rev-vdW-DF2": {"bonded": "Ta to 5 Al", "bonds_to_the_slab_Å": {"Ta1–Al(s)": [2.67, 2.75, 2.75, 2.75, 2.75]}, "own_bonds_Å": {"C2–H3": 1.1, "C2–H4": 1.1, "C2–H5": 1.1, "Ta1–O6": 1.86, "C2–O6": 1.41}, "bader_charge_e": -0.5, "bader_charges_e": {"Ta1": 0.04, "C2": 0.54, "H3": 0.02, "H4": 0.02, "H5": 0.02, "O6": -1.15}, "work_function_eV": {"clean": 4.01, "with_it": 3.7}, "largest_move_of_a_slab_atom_Å": 0.3, "wavenumbers_cm-1": "26 39 58 90 109 120 179 190 490 1134 1137 1150 1426 1438 1440 2924 2993 2996", "poses_and_their_eV_above_it_on_the_structures_mesh": [["Ta to 5 Al", 0.0], ["Ta to 5 Al and 1 Ta", 0.1], ["Ta to 5 Al and 1 Ta; O to 1 Al", 0.22]], "structure_Å": "Ta1 0.00 0.00 1.33; C2 -0.04 0.01 4.60; H3 -0.22 1.03 4.96; H4 -0.84 -0.65 4.96; H5 0.93 -0.34 4.99; O6 -0.01 0.00 3.19; Al(s) 0.00 0.00 -1.35; Al(s) -1.34 -2.08 0.12; Al(s) 1.34 2.08 0.13; Al(s) 1.34 -2.08 0.13; Al(s) -1.34 2.08 0.13"}, "run_times": ["a search for a fragment's poses with the learned potential PET-MAD (90 atoms): 553 s on 16 vCPUs (AMD EPYC).", "relaxations with a learned potential, and not DFT (90 atoms): 30 s on one shared H100.", "rev-vdW-DF2 relaxation of a slab, 6 runs (84 to 90 atoms): 35 to 498 s each on 16 vCPUs (AMD EPYC, Intel Xeon).", "rev-vdW-DF2 single point on a slab, with a search for lower electronic states, 3 runs (84 to 90 atoms): 17 to 328 s each on 16 vCPUs (AMD EPYC).", "r²SCAN+rVV10 single point on a slab, with a search for lower electronic states, 2 runs (84 to 90 atoms): 101 to 150 s each on 16 vCPUs (AMD EPYC).", "optB88-vdW single point on a slab, with a search for lower electronic states, 2 runs (84 to 90 atoms): 38 to 101 s each on 16 vCPUs (AMD EPYC).", "RPBE single point on a slab, with a search for lower electronic states, 2 runs (84 to 90 atoms): 43 to 81 s each on 16 vCPUs (AMD EPYC).", "rev-vdW-DF2 force constants of an adsorbate by finite differences in the DFT code (90 atoms): 2,426 s on 16 vCPUs (Intel Xeon)."]}